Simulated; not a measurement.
{"formula": "La2Ge3Si", "space_group": "Fmmm", "property": "electric field gradients and quadrupole couplings", "method": {"name": "r²SCAN", "program": "dft", "known_error": "In our tests on 74 crystals, 83 quadrupole couplings of various elements lay typically 10% from the measured ones, and within 25% four times in five, though small ones can be far off."}, "notes": ["The gradients are for atoms at rest. Vzz is the tensor's principal value of largest size. A coupling is the size of eQVzz/h, for the isotope's tabulated quadrupole moment Q (Stone, IAEA, INDC(NDS)-0833, 2021). A site's number counts its element's sites in the structure's order."], "caution": "Some of these results are doubtful; see the notes after them.", "structure": {"cell": {"a": 8.15, "b": 8.702, "c": 16.017}, "sites": [["La", "8f", 0.25, 0.25, 0.25], ["La", "8h", 0, 0.2509, 0], ["Ge", "8i", 0, 0, 0.1771], ["Ge", "16n", 0.2482, 0, 0.4166], ["Si", "8i", 0, 0, 0.3335]], "relaxed_in": "r²SCAN", "starting_structure": "a calculated one from the Alexandria database"}, "values": {"sites": {"La1": {"Vzz_1e21_V_per_m2": 5.32, "asymmetry": 0.89, "Vzz_axis": "along c", "isotope": "139La", "quadrupole_coupling_size_MHz": 26.5, "highest_NQR_line_MHz": 5.19}, "La2": {"Vzz_1e21_V_per_m2": -4.99, "asymmetry": 0.81, "Vzz_axis": "along a", "isotope": "139La", "quadrupole_coupling_size_MHz": 24.9, "highest_NQR_line_MHz": 4.96}, "Ge1": {"Vzz_1e21_V_per_m2": -10.1, "asymmetry": 0.8, "isotope": "73Ge", "quadrupole_coupling_size_MHz": 47.7, "highest_NQR_line_MHz": 7.52}, "Ge2": {"Vzz_1e21_V_per_m2": -9.74, "asymmetry": 0.82, "isotope": "73Ge", "quadrupole_coupling_size_MHz": 46.2, "highest_NQR_line_MHz": 7.26}, "Si": {"Vzz_1e21_V_per_m2": -2.54, "asymmetry": 0.99}}}, "ground_state": {"method": "r²SCAN", "program": "dft", "energy_above_hull_meV_per_atom": 62, "magnetic_order": "none"}, "notes_on_the_results": {"notes": ["At Ge1, Ge2 and Si, a coarser mesh of k-points may change the gradient by up to a quarter, or by 0.04 × 10²¹ V/m² where it is small.", "Where the asymmetry is near 1, Vzz's sign and axis say little.", "The remaining notes are on the crystal's structure and ground state.", "Another structure of this formula, one from OQMD in space group Imm2, lies 32 meV per atom below the crystal."]}, "run_times": {"this_property": ["r²SCAN single point with electric field gradients (12 atoms, 720 k-points): 23 s on 16 vCPUs (Intel Xeon).", "r²SCAN single point with electric field gradients (12 atoms, 288 k-points): 56 s on 4 vCPUs (Intel Xeon).", "Together these used 9.9 vCPU-minutes."]}}